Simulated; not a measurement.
{"formula": "AgVF6", "space_group": "C2/m", "property": "relaxed structure and formation energy", "method": {"name": "r²SCAN", "program": "dft", "known_error": "On oxides and halides in our tests, it missed measured formation enthalpies by 0.07 eV per atom and volumes by 1% on average. Its competing phases and elements may have used any of our builds. Put on one zero, their energies agreed within 0.13 meV per atom in nine of ten, but about one magnetic run in fifty ended in another state."}, "notes": ["A learned potential took the relaxation's first steps, and DFT finished it. No distortion of lower symmetry was looked for, except any that an order of spins or orbitals brings, so the crystal may be unstable against one.", "The hull is built from a list of measured and predicted phases of these elements, in the same method. Most of those were relaxed by a learned potential and then loosely by DFT, which in a few left the potential's cell as it was.", "In our tests the cohesive energies of 22 transition metals missed by 0.4 eV per atom on average, and a compound carries its elements' errors in proportion.", "A label such as F1 counts that element's sites, in the structure's order.", "The formation energy is relative to fcc Ag, bcc V and F₂ molecules.", "r²SCAN puts Cu's and Ag's filled d levels too high, so such a compound's gap is typically 1 to 2 eV too narrow, and can close."], "caution": "Some of these results are doubtful; see the notes after them.", "values": {"formation_energy_eV_per_atom": -2.548, "energy_above_hull_meV_per_atom": 9, "cohesive_energy_eV_per_atom": 4.15, "band_gap_eV": 1.1, "gap_is_direct": true, "least_direct_gap_eV": 1.1, "density_g_per_cm3": 3.93, "volume_Å3_per_atom": 14.4, "magnetic_order": "none", "dimensions_of_bonding": 3, "is_polar": false, "nearest_neighbours_Å": {"V–F": 1.79, "Ag–F": 2.37}, "neighbours": {"Ag": "6 F (4 at 2.37 and 2 at 2.44 Å) [AgF₆ octahedron, angles 79 to 101°]", "V": "6 F at 1.79 Å [VF₆ octahedron]", "F1": "1 V at 1.79 Å and 1 Ag at 2.44 Å (V–F–Ag 121°)", "F2": "1 V at 1.79 Å and 1 Ag at 2.37 Å (V–F–Ag 151°)"}, "shortest_distances_of_other_pairs_Å": {"Ag–V": 3.69}, "lowest_mixture_of_other_formulas": [{"formula": "AgV2F12", "space_group": "P-1", "share_of_atoms": 0.625, "formation_energy_eV_per_atom": -2.613, "structure_is_by_analogy": true}, {"formula": "Ag2VF6", "space_group": "P-1", "share_of_atoms": 0.375, "formation_energy_eV_per_atom": -2.306, "structure_is_from": "our own calculations"}], "energy_above_that_mixture_meV_per_atom": -50}, "structure": {"cell": {"a": 8.079, "b": 6.165, "c": 5.184, "beta": 116.81}, "sites": [["Ag", "2a", 0, 0, 0], ["V", "2d", 0, 0.5, 0.5], ["F", "4i", 0.271, 0, 0.4714], ["F", "8j", 0.0702, 0.2954, 0.7736]], "relaxed_in": "r²SCAN", "before_relaxation": {"source": "a calculated one, made by putting other elements into a structure from the Materials Project or the Crystallography Open Database and relaxing it with the learned potential PET-OMat", "space_group": "C2/m", "cell": {"a": 9.997, "b": 5.967, "c": 5.802, "beta": 125.43}, "sites": [["Ag", "2a", 0, 0, 0], ["V", "2d", 0, 0.5, 0.5], ["F", "4i", 0.2854, 0, 0.3784], ["F", "8j", 0.0463, 0.2838, 0.7593]]}}, "notes_on_the_results": {"notes": ["The crystal's relaxation moved far from the starting structure.", "Through its 6 F, Ag shares corners with 6 V. Through its 6 F, V shares corners with 6 Ag.", "The crystal lies 9 meV per atom above another structure of this formula, one from Alexandria in space group R-3. That structure has a formation energy of −2.557 eV per atom and 13.9 Å³ per atom, and is listed with 8 atoms in its primitive cell. On its own mesh of k-points, that structure's gap is 1.2 eV in r²SCAN.", "No moments survive from a start with parallel spins.", "The band gap is direct, at the zone-boundary point k = (1, 0, −0.5). Here k is in the reciprocal axes of the conventional cell."]}, "run_times": {"relaxation_and_ground_state": ["r²SCAN single point, 2 runs (8 atoms): 8 s (336 k-points) and 12 s (4×4×4 k-mesh, spin-polarised) on 4 vCPUs (AMD EPYC).", "r²SCAN relaxation (8 atoms, 5×5×5 k-mesh, 11 steps): 21 s on 4 vCPUs (AMD EPYC).", "r²SCAN relaxation (8 atoms, 175 k-points, 2 steps): 5 s on 16 vCPUs (AMD EPYC).", "r²SCAN single point with band energies, 3 runs (8 atoms, 80 k-points): from 6 s (bands at 28 k-points) to 11 s (bands at 163 k-points) on 4 vCPUs (AMD EPYC), summing to 24 s.", "Together these used 5.7 vCPU-minutes."]}}